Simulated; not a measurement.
{"formula": "C14H14O6", "space_group": "P-1", "property": "electric field gradients and quadrupole couplings", "method": {"name": "r²SCAN+rVV10", "program": "dft", "known_error": "In our tests on 74 crystals, 83 quadrupole couplings of various elements lay typically 10% from the measured ones, and within 25% four times in five, though small ones can be far off."}, "notes": ["The gradients are for atoms at rest. Vzz is the tensor's principal value of largest size. A coupling is the size of eQVzz/h, for the isotope's tabulated quadrupole moment Q (Stone, IAEA, INDC(NDS)-0833, 2021). A site's number counts its element's sites in the structure's order.", "Our tests had no ²H. Where water or a CH₃, NH₃ or NH₄ group turns, a measured coupling is an average, and can be far smaller."], "caution": "Some of these results are doubtful; see the notes after them.", "structure": {"cell": {"a": 5.803, "b": 9.004, "c": 11.874, "alpha": 98.86, "beta": 97.14, "gamma": 94.97}, "sites": [["C", "2i", 0.0076, 0.2785, 0.4234], ["C", "2i", 0.0577, 0.317, 0.0587], ["C", "2i", 0.0745, 0.8837, 0.1057], ["C", "2i", 0.106, 0.8052, -0.0027], ["C", "2i", 0.1287, 0.1569, 0.847], ["C", "2i", 0.151, 0.5185, 0.2163], ["C", "2i", 0.2415, 0.01, 0.158], ["C", "2i", 0.2381, 0.9952, 0.3678], ["C", "2i", 0.2529, 0.3562, 0.009], ["C", "2i", 0.2457, 0.2443, 0.4733], ["C", "2i", 0.2892, 0.2739, 0.9037], ["C", "2i", 0.2923, 0.0723, 0.2717], ["C", "2i", 0.3202, 0.3188, 0.5961], ["C", "2i", 0.4306, 0.2209, 0.3025], ["H", "2i", 0.0388, 0.7733, 0.6666], ["H", "2i", 0.007, 0.4003, 0.4283], ["H", "2i", 0.0779, 0.5586, 0.2938], ["H", "2i", 0.1212, 0.7628, 0.5261], ["H", "2i", 0.1457, 0.6049, 0.161], ["H", "2i", 0.1611, 0.0914, 0.7673], ["H", "2i", 0.1899, 0.2835, 0.648], ["H", "2i", 0.307, 0.782, 0.8776], ["H", "2i", 0.3302, 0.4938, 0.2386], ["H", "2i", 0.3321, 0.0662, 0.0988], ["H", "2i", 0.3341, 0.4414, 0.6019], ["H", "2i", 0.3813, 0.4472, 0.0538], ["H", "2i", 0.4475, 0.3012, 0.8678], ["H", "2i", 0.4888, 0.2845, 0.6273], ["O", "2i", 0.006, 0.3844, 0.1611], ["O", "2i", 0.2059, 0.8594, 0.3624], ["O", "2i", 0.2498, 0.0845, 0.4712], ["O", "2i", 0.294, 0.8464, 0.9509], ["O", "2i", 0.4229, 0.2969, 0.4084], ["O", "2i", 0.448, 0.7199, 0.7585]], "relaxed_in": "r²SCAN+rVV10", "starting_structure": "a measured one from the Crystallography Open Database"}, "values": {"sites": {"C1": {"Vzz_1e21_V_per_m2": 1.09, "asymmetry": 0.61}, "C2": {"Vzz_1e21_V_per_m2": -2.81, "asymmetry": 0.55}, "C3": {"Vzz_1e21_V_per_m2": 1.37, "asymmetry": 0.67}, "C4": {"Vzz_1e21_V_per_m2": -3.16, "asymmetry": 0.08}, "C5": {"Vzz_1e21_V_per_m2": 2.53, "asymmetry": 0.37}, "C6": {"Vzz_1e21_V_per_m2": 4.81, "asymmetry": 0.04}, "C7": {"Vzz_1e21_V_per_m2": 5.0, "asymmetry": 0.17}, "C8": {"Vzz_1e21_V_per_m2": -3.3, "asymmetry": 0.82}, "C9": {"Vzz_1e21_V_per_m2": 2.32, "asymmetry": 0.2}, "C10": {"Vzz_1e21_V_per_m2": -4.97, "asymmetry": 0.8}, "C11": {"Vzz_1e21_V_per_m2": 2.31, "asymmetry": 0.28}, "C12": {"Vzz_1e21_V_per_m2": -0.92, "asymmetry": 0.22}, "C13": {"Vzz_1e21_V_per_m2": 1.18, "asymmetry": 0.18}, "C14": {"Vzz_1e21_V_per_m2": -3.32, "asymmetry": 0.89}, "H1": {"Vzz_1e21_V_per_m2": 2.8, "asymmetry": 0.04, "isotope": "2H", "quadrupole_coupling_size_MHz": 0.193, "highest_NQR_line_MHz": 0.147}, "H2": {"Vzz_1e21_V_per_m2": 2.85, "asymmetry": 0.03, "isotope": "2H", "quadrupole_coupling_size_MHz": 0.197, "highest_NQR_line_MHz": 0.149}, "H3": {"Vzz_1e21_V_per_m2": 2.83, "asymmetry": 0.08, "isotope": "2H", "quadrupole_coupling_size_MHz": 0.196, "highest_NQR_line_MHz": 0.151}, "H4": {"Vzz_1e21_V_per_m2": 2.69, "asymmetry": 0.03, "isotope": "2H", "quadrupole_coupling_size_MHz": 0.186, "highest_NQR_line_MHz": 0.141}, "H5": {"Vzz_1e21_V_per_m2": 2.7, "asymmetry": 0.08, "isotope": "2H", "quadrupole_coupling_size_MHz": 0.187, "highest_NQR_line_MHz": 0.144}, "H6": {"Vzz_1e21_V_per_m2": 2.92, "asymmetry": 0.08, "isotope": "2H", "quadrupole_coupling_size_MHz": 0.202, "highest_NQR_line_MHz": 0.155}, "H7": {"Vzz_1e21_V_per_m2": 2.77, "asymmetry": 0.02, "isotope": "2H", "quadrupole_coupling_size_MHz": 0.191, "highest_NQR_line_MHz": 0.145}, "H8": {"Vzz_1e21_V_per_m2": 3.29, "asymmetry": 0.1, "isotope": "2H", "quadrupole_coupling_size_MHz": 0.227, "highest_NQR_line_MHz": 0.176}, "H9": {"Vzz_1e21_V_per_m2": 2.65, "asymmetry": 0.08, "isotope": "2H", "quadrupole_coupling_size_MHz": 0.183, "highest_NQR_line_MHz": 0.141}, "H10": {"Vzz_1e21_V_per_m2": 2.68, "asymmetry": 0.04, "isotope": "2H", "quadrupole_coupling_size_MHz": 0.185, "highest_NQR_line_MHz": 0.141}, "H11": {"Vzz_1e21_V_per_m2": 2.76, "asymmetry": 0.04, "isotope": "2H", "quadrupole_coupling_size_MHz": 0.19, "highest_NQR_line_MHz": 0.145}, "H12": {"Vzz_1e21_V_per_m2": 2.93, "asymmetry": 0.09, "isotope": "2H", "quadrupole_coupling_size_MHz": 0.202, "highest_NQR_line_MHz": 0.156}, "H13": {"Vzz_1e21_V_per_m2": 2.92, "asymmetry": 0.08, "isotope": "2H", "quadrupole_coupling_size_MHz": 0.201, "highest_NQR_line_MHz": 0.155}, "H14": {"Vzz_1e21_V_per_m2": 2.72, "asymmetry": 0.04, "isotope": "2H", "quadrupole_coupling_size_MHz": 0.188, "highest_NQR_line_MHz": 0.143}, "O1": {"Vzz_1e21_V_per_m2": 17.3, "asymmetry": 0.71, "Vzz_axis": "at 30° to its shortest bond (to C)", "isotope": "17O", "quadrupole_coupling_size_MHz": 10.7, "highest_NQR_line_MHz": 2.97}, "O2": {"Vzz_1e21_V_per_m2": -14.7, "asymmetry": 0.08, "Vzz_axis": "at 90° to its shortest bond (to C)", "isotope": "17O", "quadrupole_coupling_size_MHz": 9.08, "highest_NQR_line_MHz": 2.72}, "O3": {"Vzz_1e21_V_per_m2": 15.4, "asymmetry": 0.53, "Vzz_axis": "at 33° to its shortest bond (to C)", "isotope": "17O", "quadrupole_coupling_size_MHz": 9.53, "highest_NQR_line_MHz": 2.72}, "O4": {"Vzz_1e21_V_per_m2": 14.7, "asymmetry": 0.5, "Vzz_axis": "at 43° to the line to its nearest atom, an H", "isotope": "17O", "quadrupole_coupling_size_MHz": 9.12, "highest_NQR_line_MHz": 2.62}, "O5": {"Vzz_1e21_V_per_m2": 15.2, "asymmetry": 0.5, "Vzz_axis": "at 32° to its shortest bond (to C)", "isotope": "17O", "quadrupole_coupling_size_MHz": 9.38, "highest_NQR_line_MHz": 2.69}, "O6": {"Vzz_1e21_V_per_m2": -14.0, "asymmetry": 0.26, "Vzz_axis": "at 89° to its shortest bond (to C)", "isotope": "17O", "quadrupole_coupling_size_MHz": 8.67, "highest_NQR_line_MHz": 2.57}}}, "ground_state": {"method": "r²SCAN+rVV10", "program": "dft", "energy_above_hull_meV_per_atom": 226, "magnetic_order": "none"}, "notes_on_the_results": {"notes": ["By Löwdin's projections, O1's p orbital along the axis of Vzz holds 1.25 electrons, and the two across it 1.73 each on average; O3's p orbital along the axis of Vzz holds 1.27 electrons, and the two across it 1.71 each on average; O5's p orbital along the axis of Vzz holds 1.27 electrons, and the two across it 1.71 each on average. These counts move charge from anions to cations, so they compare only between sites with like neighbours, and to about 0.03 electron. In our tests such counts followed large changes of a gradient, but not always those of about 10%.", "Where the asymmetry is near 1, Vzz's sign and axis say little.", "The remaining notes are on the crystal's structure and ground state.", "Its volume ends 5% smaller than in the measured structure from which it began. The calculation leaves out thermal and zero-point expansion.", "In our tests on crystals of molecules, so narrow a gap in r²SCAN+rVV10 was typically 25 to 40% narrower than HSE06's, which may itself be too narrow."]}, "run_times": {"this_property": ["r²SCAN+rVV10 single point with electric field gradients (68 atoms, 72 k-points): 37 s on 16 vCPUs (Intel Xeon).", "r²SCAN+rVV10 single point (68 atoms, 72 k-points): 28 s on 16 vCPUs (AMD EPYC).", "Together these used 17 vCPU-minutes."]}}